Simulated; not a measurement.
{"formula": "Ni3N", "space_group": "P6_322", "property": "barrier to an atom's migration", "of": {"atom": "N", "mechanism": "interstitial", "path": "the easiest"}, "method": {"name": "r²SCAN in a supercell, on paths from nudged elastic bands in the learned potential PET-MAD", "program": "The DFT code, with UPET 0.3.1 and ASE 3.30 for the paths", "known_error": ""}, "notes": ["The barrier is the least energy, above the lowest form of one isolated interstitial, at which the hops that were found join into an endless path. The energy to make the interstitial, its binding to other defects, and zero-point motion are left out.", "The supercell has 72 atoms and repeats every 9.0 Å, with the crystal's lattice held. The interstitial is neutral, since the crystal is a metal.", "The potential's own figures, the hops' lengths and the size corrections come from structures that the learned potential PET-MAD relaxed and DFT didn't. The potential was trained on r²SCAN.", "Each energy has its own size correction, for the strain between the defect and its periodic copies, which the potential finds in a cell of 288 atoms.", "The search follows a limited number of forms and hops, and can miss a lower path.", "Fixed settings of the search for hops, unless a run says otherwise: BFGS relaxes the defect's forms to 0.015 eV/Å or for 150 steps, whichever comes first. Each hop is first relaxed halfway along, in up to 5 of the roomiest ways past the atoms in between. Only hops that may bear on a barrier, and a few more, get a band, by one of those ways. Another way gets one only if its middle lies below that band's top, so a lower way can be missed. A band starts with 5 to 9 images between its ends, and has springs of 1 eV/Å² and the improved tangent. FIRE moves it to 0.3 eV/Å or for 25 steps, and then, with its top image climbing and looser limits for the others, to 0.04 eV/Å or for 80 steps. A band that passes a resting place is split there. A top image that hasn't settled is then moved on its own, by BFGS. A hop is given up if its ends relax to other places, if over 0.12 eV/Å is left on its top image, or if an atom jumps over 2.2 Å between images. In a larger cell BFGS relaxes each form and saddle to 0.01 eV/Å or for 110 steps, with a saddle kept from moving along its unstable mode, or along its band if none is found. It counts as lost there if its fastest atom's distance to one of its 4 nearest neighbours changes by over 0.3 Å. Any band still running 120 minutes into the search is stopped, and so is any relaxation at 180 minutes.", "Fixed settings of the denser bands in PET-MAD: up to 12 hops that still have no saddle, and may decide the easiest path or the barrier that was asked for, get such bands from two starts, and keep the lower. Those have 7 to 35 images between their ends, whatever number the run has set, and springs of 5 eV/Å². FIRE moves them whole for up to 250 steps, and only then do their top images climb, by BFGS. They are given up 220 minutes into the search, and in this potential the search's other two limits on time are 180 minutes longer than usual.", "Fixed settings of DFT's correction of a hop: it takes up to 10 quasi-Newton steps, which start from the potential's force constants and move no atom over 0.2 Å. They end once the next is predicted to change the energy by under 0.02 eV, or 0.06 after the last that is allowed, and that change is added. A saddle whose first forces reach 0.15 eV/Å (rms) is also tested by a step off it, if any step is left."], "structure": {"cell": {"a": 4.574, "c": 4.238}, "sites": [["Ni", "6g", 0.329, 0, 0], ["N", "2c", "1/3", "2/3", 0.25]], "relaxed_in": "r²SCAN", "starting_structure": "a calculated one from the Materials Project"}, "values": {"barrier_eV": 1.58, "path_crosses_the_crystal": "along c", "hops_calculated_in_DFT": [{"between": "two like interstitial sites", "length_Å": 2.12, "direction": "along c", "saddle_above_the_lowest_form_eV": 1.58}, {"between": "two like interstitial sites", "atoms_move_in_step": false, "atoms_move_by_Å": [3.39, 2.64], "saddle_above_the_lowest_form_eV": 1.58}, {"between": "two like interstitial sites", "atoms_move_in_step": false, "atoms_move_by_Å": [3.4, 3.37], "saddle_above_the_lowest_form_eV": 1.61}], "neighbours_of_the_moving_atom": {"at_the_limiting_saddle": "3 Ni at 1.76 Å", "nearest_other_atom_there": "Ni at 2.56 Å", "nearest_Ni_there_had_they_not_moved": "1.50 Å"}, "size_correction_in_the_barrier_eV": 0.04, "by_the_learned_potential_alone": {"barrier_eV": 1.72, "energies_along_the_limiting_hop_without_size_correction_eV": [0.0, 0.25, 1.15, 1.67, 1.16, 0.26, 0.0], "limiting_hop_bows_by_Å": 0.0}}, "ground_state": {"method": "r²SCAN", "program": "dft", "energy_above_hull_meV_per_atom": 31, "magnetic_order": "none"}, "notes_on_the_results": {"notes": ["As the potential relaxes it, without DFT, the interstitial is at (0.00, 0.00, 0.25), with 6 Ni at 1.88 Å and 3 N at 2.76 Å.", "On the potential's interstitial and saddle, r²SCAN found forces of 0.10 eV/Å (rms). Relaxing them in r²SCAN moved atoms by up to 0.03 Å. That took 1 step for the interstitial and 1 step for the saddle.", "Of 9 candidate hops, the potential has a finished band for 7. With no correction for the cell's size, it has the limiting hop's top at 1.67 eV. The lowest hops that this calculation left to the potential are one in which 2 atoms move together, by 3.39 and 3.37 Å, with its top at 2.39 eV; one in which 2 atoms move together, by 2.64 and 2.64 Å, at 2.40 eV; one in which 2 atoms move, but not in step, by 3.37 and 2.64 Å, at 2.57 eV. Those with no finished band include one of 5.04 Å along ⟨201⟩, whose roughly relaxed middle lies at 2.22 eV.", "Joining hops into one network in all three directions takes 1.61 eV, by a calculation that rests partly on structures which only the potential relaxed.", "In the supercell the potential has 1.67 eV for the saddle that limits its own easiest path, and on the same structures, with no atom moved, a second potential, PET-OMat, has 1.27 eV."]}, "run_times": {"this_property": ["The learned potential PET-MAD, relaxations and nudged elastic bands for an interstitial's hops, then single points of the smaller cell in PET-OMat (73 atoms, at least 7 paths, minima and saddles relaxed again with 289 atoms): 1.8 h on 16 vCPUs (AMD EPYC).", "The learned potential PET-MAD, finite-difference Hessian to precondition DFT's steps, 4 runs (73 atoms): 55 to 97 s each on 4 vCPUs, summing to 4.8 min.", "r²SCAN single point, 2 runs (73 atoms, 100 k-points): 1.7 to 1.9 min each on 16 vCPUs (AMD EPYC).", "r²SCAN single point, 6 runs (73 atoms, 100 k-points): 71 s to 2.5 min each on 16 vCPUs (AMD EPYC), summing to 10 min.", "Together these used 33 vCPU-hours."]}}